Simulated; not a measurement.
{"formula": "CoTiTeO6", "space_group": "P-31c", "property": "infrared spectrum", "method": {"name": "r²SCAN+U (U = 2.3 eV on Co and 1.4 eV on Ti), from the harmonic vibrations at Γ and the Born charges, with those charges from Berry phases, and with the electronic permittivity in HSE06", "program": "dft", "known_error": "In our tests of r²SCAN on 200 measured infrared and Raman lines of 41 crystals, half of the frequencies were within 1.6% and nine in ten within 7%, soft ones worst, but no intensity was compared with a measurement; none of those tests was on a magnet."}, "notes": ["In our tests HSE06's electronic permittivity was 5% below the measured one in MnO, and 7 to 25% below PBEsol+U's in four oxides.", "By symmetry, the optical modes are 3A1g + 8Eg, seen in Raman spectra alone; 5A2u + 9Eu, seen in infrared spectra alone; and 4A1u + 5A2g, seen in neither.", "Only a few kinds of bond are examined in naming a mode's motion, so it may also stretch others.", "The lines are at their harmonic, transverse frequencies. Stability away from Γ wasn't calculated. Intensities are areas, averaged over directions and for a mole of the formula as it's written. A relative one has the largest as 100, and is null where symmetry forbids the line. Brackets give the direction of the field that is absorbed. Only the main shares of the kinetic energy are given.", "The values leave out spin–orbit coupling.", "The remaining notes are on the crystal's structure and ground state.", "In our tests on oxides, the gap in r²SCAN with a U missed measured ones by 0.5 eV on average, and was about as often too wide as too narrow.", "r²SCAN+U can choose the wrong magnetic order, or give one to a crystal that really has none."], "caution": "Some of these results are doubtful; see the notes after them.", "values": {"infrared_active_lines": 14, "strongest_line_cm-1": 323, "its_intensity_km_per_mol": 2838, "total_intensity_km_per_mol": 8619, "highest_polar_longitudinal_frequency_cm-1": 753, "lines": [{"frequency_cm-1": 85, "symmetry": "Eg", "relative_intensity": null, "raman_active": true, "kinetic_energy": "Te 50%, O 32%, Ti 18%"}, {"frequency_cm-1": 103, "symmetry": "A2g", "relative_intensity": null, "raman_active": false, "kinetic_energy": "Te 62%, Ti 33%"}, {"frequency_cm-1": 113, "symmetry": "A2u (∥ c)", "relative_intensity": 4, "raman_active": false, "kinetic_energy": "Ti 42%, Te 38%, Co 18%"}, {"frequency_cm-1": 159, "symmetry": "Eu (⊥ c)", "relative_intensity": 2, "raman_active": false, "kinetic_energy": "Co 93%"}, {"frequency_cm-1": 159, "symmetry": "A2g", "relative_intensity": null, "raman_active": false, "kinetic_energy": "Ti 47%, O 31%, Te 22%"}, {"frequency_cm-1": 170, "symmetry": "A2u (∥ c)", "relative_intensity": 6, "raman_active": false, "kinetic_energy": "Co 61%, Ti 22%, O 16%"}, {"frequency_cm-1": 189, "symmetry": "Eu (⊥ c)", "relative_intensity": 4, "raman_active": false, "kinetic_energy": "Co 82%"}, {"frequency_cm-1": 198, "symmetry": "A1u", "relative_intensity": null, "raman_active": false, "kinetic_energy": "Co 98%"}, {"frequency_cm-1": 235, "symmetry": "Eu (⊥ c)", "relative_intensity": 0, "raman_active": false, "kinetic_energy": "O 94%"}, {"frequency_cm-1": 278, "symmetry": "A2u (∥ c)", "relative_intensity": 0, "raman_active": false, "kinetic_energy": "O 90%"}, {"frequency_cm-1": 285, "symmetry": "Eg", "relative_intensity": null, "raman_active": true, "kinetic_energy": "O 90%"}, {"frequency_cm-1": 318, "symmetry": "A2g", "relative_intensity": null, "raman_active": false, "kinetic_energy": "O 96%"}, {"frequency_cm-1": 323, "symmetry": "Eu (⊥ c)", "relative_intensity": 100, "raman_active": false, "kinetic_energy": "O 76%, Ti 17%"}, {"frequency_cm-1": 341, "symmetry": "Eg", "relative_intensity": null, "raman_active": true, "kinetic_energy": "O 70%, Ti 27%"}, {"frequency_cm-1": 369, "symmetry": "A1u", "relative_intensity": null, "raman_active": false, "kinetic_energy": "O 99%"}, {"frequency_cm-1": 371, "symmetry": "Eu (⊥ c)", "relative_intensity": 3, "raman_active": false, "kinetic_energy": "Ti 54%, Te 28%"}, {"frequency_cm-1": 373, "symmetry": "Eg", "relative_intensity": null, "raman_active": true, "kinetic_energy": "Ti 41%, Te 30%, O 28%"}, {"frequency_cm-1": 401, "symmetry": "A1g", "relative_intensity": null, "raman_active": true, "kinetic_energy": "O 100%"}, {"frequency_cm-1": 457, "symmetry": "Eu (⊥ c)", "relative_intensity": 92, "raman_active": false, "kinetic_energy": "O 91%", "motion": "stretches Ti–O"}, {"frequency_cm-1": 464, "symmetry": "Eg", "relative_intensity": null, "raman_active": true, "kinetic_energy": "O 95%", "motion": "stretches Ti–O"}, {"frequency_cm-1": 495, "symmetry": "Eg", "relative_intensity": null, "raman_active": true, "kinetic_energy": "O 98%", "motion": "stretches Ti–O"}, {"frequency_cm-1": 510, "symmetry": "Eu (⊥ c)", "relative_intensity": 33, "raman_active": false, "kinetic_energy": "O 97%", "motion": "stretches Ti–O"}, {"frequency_cm-1": 516, "symmetry": "A2u (∥ c)", "relative_intensity": 25, "raman_active": false, "kinetic_energy": "O 79%", "motion": "stretches Ti–O"}, {"frequency_cm-1": 528, "symmetry": "A2g", "relative_intensity": null, "raman_active": false, "kinetic_energy": "O 94%", "motion": "stretches Ti–O and Te–O"}, {"frequency_cm-1": 574, "symmetry": "Eg", "relative_intensity": null, "raman_active": true, "kinetic_energy": "O 95%", "motion": "stretches Te–O"}, {"frequency_cm-1": 585, "symmetry": "Eu (⊥ c)", "relative_intensity": 8, "raman_active": false, "kinetic_energy": "O 97%", "motion": "stretches Te–O"}, {"frequency_cm-1": 601, "symmetry": "A2u (∥ c)", "relative_intensity": 21, "raman_active": false, "kinetic_energy": "O 83%", "motion": "stretches Te–O"}, {"frequency_cm-1": 649, "symmetry": "Eg", "relative_intensity": null, "raman_active": true, "kinetic_energy": "O 91%", "motion": "stretches Te–O"}, {"frequency_cm-1": 651, "symmetry": "A1u", "relative_intensity": null, "raman_active": false, "kinetic_energy": "O 99%", "motion": "stretches Ti–O"}, {"frequency_cm-1": 653, "symmetry": "A1g", "relative_intensity": null, "raman_active": true, "kinetic_energy": "O 100%", "motion": "stretches Ti–O"}, {"frequency_cm-1": 667, "symmetry": "Eu (⊥ c)", "relative_intensity": 5, "raman_active": false, "kinetic_energy": "O 92%", "motion": "stretches Te–O"}, {"frequency_cm-1": 674, "symmetry": "A1g", "relative_intensity": null, "raman_active": true, "kinetic_energy": "O 100%", "motion": "stretches Te–O"}, {"frequency_cm-1": 678, "symmetry": "A1u", "relative_intensity": null, "raman_active": false, "kinetic_energy": "O 100%", "motion": "stretches Te–O"}, {"frequency_cm-1": 718, "symmetry": "A2g", "relative_intensity": null, "raman_active": false, "kinetic_energy": "O 75%", "motion": "stretches Te–O and Ti–O"}]}, "structure": {"cell": {"a": 5.093, "c": 8.925}, "sites": [["Co", "2b", 0, 0, 0], ["Ti", "2c", "1/3", "2/3", 0.25], ["Te", "2d", "2/3", "1/3", 0.25], ["O", "12i", 0.006, 0.358, 0.6333]], "relaxed_in": "r²SCAN+U (U = 2.3 eV on Co and 1.4 eV on Ti)", "starting_structure": "a calculated one from the Alexandria database"}, "ground_state": {"method": "r²SCAN+U", "program": "dft", "energy_above_hull_meV_per_atom": 51, "magnetic_order": "antiferromagnetic"}, "notes_on_the_results": {"notes": ["The second strongest line, at 457 cm⁻¹, is 92% as strong as the strongest, so a small error could make them change places.", "The Born charges, as means over directions and each element's atoms, are 2.59 for Co, 5.25 for Ti, 5.08 for Te and −2.16 for O. A line's dipole needn't follow from the mean Born charges, since their principal values run from 3.46 to 6.15 for Ti, from 3.34 to 5.96 for Te and from −3.17 to −1.12 for O."]}, "run_times": {"this_property": ["r²SCAN+U finite-difference Γ-point phonons with their ground state (18 atoms, 75 k-points, spin-polarised): 11 min on 16 vCPUs (Intel Xeon).", "r²SCAN+U single point with Berry-phase polarisation, 10 runs (18 atoms, 144 k-points, spin-polarised): 26 s to 1.8 min each on 16 vCPUs (Intel Xeon), summing to 11 min.", "HSE06 single point (18 atoms, 32 k-points, spin-polarised): 93 s on 16 vCPUs (Intel Xeon).", "HSE06 DFPT permittivity and Born charges with their ground state (18 atoms, 32 k-points, further k-points of its own for the field's response, spin-polarised): 4.5 min on 32 vCPUs (Intel Xeon).", "Together these used 8.7 vCPU-hours."]}}